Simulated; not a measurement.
{"formula": "MoSe2", "space_group": "P6_3/mmc", "property": "the paramagnet's gap, local moments and mass enhancement, from its d electrons' repulsion", "method": {"name": "DFT+DMFT, starting from the crystal as relaxed in r²SCAN+rVV10", "program": "w2dynamics 1.1.5; Quantum ESPRESSO 7.5; TRIQS 4.0.2", "settings": {"double_counting": "fixed", "bands": "pbesol", "kelvin": 600, "anion_u": true}, "run_in": "PBEsol+DMFT at 600 K with a fixed double counting", "by_quantity": ["band gap: PBEsol+DMFT at 600 K with a fixed double counting, paramagnetic"], "in_general": "Dynamical mean-field theory solves open d shells' density–density repulsion by quantum Monte Carlo, without magnetic order, spin–orbit coupling or correlations between atoms. It starts from DFT, with a fixed U lowering anions' p levels. U is from linear response (±0.5 eV), and J 70% of the atom's. Gaps are mostly within 1 eV of measurement (Fe₂O₃'s is nearly doubled), γ within about threefold. Some Mott insulators stay metallic. This calculation starts from PBEsol's bands. In our tests its gaps on r²SCAN's and PBEsol's bands differed by up to about 0.8 eV, either way. On r²SCAN's its γ was lower in 9 of 10 metals, typically by 15%, and so further below measurement in 8. On r²SCAN's bands over a third of the high-spin oxides of Mn, Fe and Co didn't settle, and so got no values. On PBEsol's, the fluoride MnF₂'s gap is 2 to 4 eV too narrow. Quantum ESPRESSO gives the bands and U. TRIQS gives the orbitals and lattice sums, and w2dynamics the Monte Carlo, which TRIQS repeats. Our own scripts run the loop, fit the self-energy, and derive gaps, masses and γ.", "caveats": ["A broad band may give none, though it holds many states. The gap is found from a self-energy that is continued from imaginary frequencies, so gaps that differ by under about 0.4 eV may differ only by noise.", "Hund's coupling, the double counting and the use of a U on anions were chosen here to suit measured gaps, masses and heat capacities, perhaps including this crystal's."]}, "notes": ["DFT+DMFT of the paramagnet at 600 K, by w2dynamics and TRIQS on Quantum ESPRESSO's PBEsol bands without spin. The p levels are lowered by a fixed U, from linear response in other compounds: 3 eV on Se. The d shells have U from linear response and J at 70% of the free atom's: 3.4 and 0.53 eV for Mo. The double counting is fixed at the bands' own d counts, which holds the shells near those, in place of the density's feedback."], "values": {"paramagnet's_state_by_DMFT_(insulator_semimetal_bad_metal_damped_metal_or_Fermi_liquid)": "insulator", "paramagnet's_gap_by_DMFT_in_eV": 0.9, "magnetic_ions'_share_of_the_states_at_the_poorer_edge_of_the_gap_by_DMFT_taken_as_0_if_there_is_no_gap_or_a_wide_band_sets_it_in_%": 0, "mass_enhancement_by_DMFT": null, "electronic_heat_capacity_coefficient_γ_by_DMFT_per_formula_unit_in_mJ/(mol_K²)": null, "paramagnet's_largest_lasting_local_moment_along_one_axis_by_DMFT_in_μB": 0, "largest_instantaneous_local_moment_along_one_axis_by_DMFT_in_μB": 1.76}, "structure": {"cell": {"a": 3.305, "c": 13.092}, "sites": [["Mo", "2c", "1/3", "2/3", 0.25], ["Se", "4f", "1/3", "2/3", 0.6234]], "relaxed_in": "r²SCAN+rVV10", "starting_structure": "a calculated one from the Materials Project"}, "notes_on_the_results": {"notes": ["The paramagnet is an insulator, with a gap of 0.9 eV, where the bands have a gap of 0.9 eV. In their nearest 0.5 eV, the main bodies of states are 69% Mo d on the filled side and 72% Mo d on the empty one. They begin 0.4 eV further apart than the gap's edges, so the few states that set it may be of another kind.", "Mo's d shell holds 5.04 electrons with its share of the bonds (5.05 in the bands), and that number fluctuates by ±1.10. Electrons in each orbital, lowest level first (x lies along a, and z at right angles to a and b): dz² 1.16; dx²−y² and dxy 1.04 × 2; dxz and dyz 0.90 × 2.", "Mo's moment is 1.76 μB at any instant, as a root mean square along one axis, and 0.00 μB of that lasts rather than being screened. Its d states peak at about −2.5, −1.3 and +1.2 eV from the middle of the gap. Peaks that lie over 1 eV away are rough, and may merge. A broad band may give none, though it holds many states. The gap is found from a self-energy that is continued from imaginary frequencies, so gaps that differ by under about 0.4 eV may differ only by noise."], "on_the_method": {"caveats": ["In their nearest 0.5 eV, the main bodies of states are 69% Mo d on the filled side and 72% Mo d on the empty one. They begin 0.4 eV further apart than the gap's edges, so the few states that set it may be of another kind."]}}, "run_times": {"this_calculation": ["Quantum ESPRESSO, DFPT@PBEsol linear-response Hubbard U with its ground state (6 atoms, 1 perturbed atom, coarse k- and q-meshes): 67 s on 16 vCPUs (Intel Xeon)."]}}